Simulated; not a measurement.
{"formula": "ScRhAl5", "space_group": "P4/mmm", "property": "electric field gradients and quadrupole couplings", "method": {"name": "r²SCAN", "program": "dft", "known_error": "In our tests on 74 crystals, 83 quadrupole couplings of various elements lay typically 10% from the measured ones, and within 25% four times in five, though small ones can be far off."}, "notes": ["The gradients are for atoms at rest. Vzz is the tensor's principal value of largest size. A coupling is the size of eQVzz/h, for the isotope's tabulated quadrupole moment Q (Stone, IAEA, INDC(NDS)-0833, 2021). A site's number counts its element's sites in the structure's order."], "caution": "Some of these results are doubtful; see the notes after them.", "values": {"sites": {"Sc": {"Vzz_1e21_V_per_m2": -0.84, "asymmetry": 0.0, "isotope": "45Sc", "quadrupole_coupling_size_MHz": 4.45, "highest_NQR_line_MHz": 0.954}, "Rh": {"Vzz_1e21_V_per_m2": 0.62, "asymmetry": 0.0}, "Al1": {"Vzz_1e21_V_per_m2": 0.91, "asymmetry": 0.0, "Vzz_axis": "along c", "isotope": "27Al", "quadrupole_coupling_size_MHz": 3.21, "highest_NQR_line_MHz": 0.964}, "Al2": {"Vzz_1e21_V_per_m2": 3.84, "asymmetry": 0.59, "Vzz_axis": "at right angles to c", "isotope": "27Al", "quadrupole_coupling_size_MHz": 13.6, "highest_NQR_line_MHz": 3.86}}}, "structure": {"cell": {"a": 4.194, "c": 6.712}, "sites": [["Sc", "1a", 0, 0, 0], ["Rh", "1b", 0, 0, 0.5], ["Al", "1c", 0.5, 0.5, 0], ["Al", "4i", 0, 0.5, 0.2973]], "relaxed_in": "r²SCAN", "starting_structure": "a calculated one from the Open Quantum Materials Database"}, "ground_state": {"method": "r²SCAN", "program": "dft", "energy_above_hull_meV_per_atom": 0, "magnetic_order": "none"}, "notes_on_the_results": {"notes": ["By Löwdin's projections, Al1's p orbital along the axis of Vzz holds 0.74 electrons, and the two across it 0.81 each on average; Al2's p orbital along the axis of Vzz holds 0.57 electrons, and the two across it 0.79 each on average. These counts move charge from anions to cations, so they compare only between sites with like neighbours, and to about 0.03 electron. In our tests such counts followed large changes of a gradient, but not always those of about 10%.", "At Sc and Rh, a coarser mesh of k-points may change the gradient by up to a quarter, or by 0.04 × 10²¹ V/m² where it is small."]}, "run_times": {"this_property": ["r²SCAN single point with electric field gradients (7 atoms, 3,200 k-points): 8 s on 16 vCPUs (AMD EPYC).", "r²SCAN single point with electric field gradients (7 atoms, 1,536 k-points): 13 s on 4 vCPUs (AMD EPYC).", "r²SCAN single point (7 atoms, 720 k-points): 9 s on 4 vCPUs (AMD EPYC).", "Together these used 3.6 vCPU-minutes."]}}